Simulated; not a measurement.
{"formula": "Cs2TeCl6", "space_group": "Fm-3m", "property": "lattice thermal conductivity", "of": {"temperature_K": 600}, "method": {"name": "the phonons' Boltzmann equation with three-phonon, four-phonon and isotope scattering, and wave-like tunnelling between branches, on forces from r²SCAN+rVV10", "program": "The DFT code, phono3py 4.13 and FourPhonon 1.3, with our own scripts for the force constants", "known_error": "In our tests near 300 K, some in PBEsol, crystals that were too anharmonic for this method or had imaginary modes came out at 0.3 to 4 times the measured value."}, "notes": ["Wavevectors q are in the reciprocal axes of the conventional cell.", "The values leave out spin–orbit coupling.", "The remaining notes are on the crystal's structure and ground state.", "The gap of a halide in r²SCAN+rVV10 is typically 25 to 35% too narrow, by our tests.", "With spin–orbit coupling a gap in r²SCAN+rVV10 is usually too narrow, so it needn't be nearer the real one than the gap without."], "caution": "Some of these results are doubtful; see the notes after them.", "values": {"conductivity_W_per_m_K": null}, "structure": {"cell": {"a": 10.37}, "sites": [["Cs", "8c", 0.25, 0.25, 0.25], ["Te", "4a", 0, 0, 0], ["Cl", "24e", 0.2462, 0, 0]], "relaxed_in": "r²SCAN+rVV10", "starting_structure": "a measured one from the Crystallography Open Database"}, "ground_state": {"method": "r²SCAN+rVV10", "program": "dft", "energy_above_hull_meV_per_atom": 0, "magnetic_order": "none"}, "notes_on_the_results": {"notes": ["The conductivity isn't settled, since in displacements as large as thermal motion's at 600 K the cubic forces are 33.5% of the harmonic ones, and we trust force constants of the lattice at rest only up to 30%. The fitted force constants give no imaginary phonon.", "Its phonons' widths are on average 18.4% of their frequencies, counting none as over 100%, where we trust this perturbation theory only up to 8%. Without four-phonon scattering, whose calculated rates are unsure once they are so high, the mean width would be 11.3%. The solution itself came to 0.33 W/(m K), as a mean over directions. That and the figures below may be far off, and count as no values. In our tests, crystals that were too anharmonic mostly came out at 0.4 to 0.9 times their measured conductivities, but CuI at 4 times. The force constants were fitted to the forces in 56 randomly displaced supercells, with Born charges found by perturbation theory with r²SCAN.", "The heat capacity is 1.32 MJ/(m³ K). In displacements as large as classical thermal motion's, the cubic forces are 33% of the harmonic ones. The strongest bonds set that figure, which says little of a loosely held atom. Over all the modes, most of which carry little heat, the phonons' widths are on average 18.4% of their frequencies, and would be 11.3% without four-phonon scattering. Four-phonon collisions make 25% of the scattering of those that carry the heat.", "Half of the heat is carried by phonons below 29 cm⁻¹, and nine tenths below 232, in a spectrum that reaches 291 and whose widest gap runs from 146 to 222. Half is carried by free paths of over 3.5 nm, in modes that hold 1.5% of the heat capacity. Half is carried by phonons that are faster than 1.4 km/s, and half by those that live longer than 2.1 ps. These medians follow whichever modes still carry the heat, so more scattering can raise them.", "By frequency, in steps of 50 cm⁻¹ from zero, the shares of the heat are 76, 8, 3, 0, 6 and 8%. By branch, counted from the lowest at each wavevector, the first 6 carry 23, 22, 29, 1, 1 and 3%, and the other 21 together 21%.", "These are the 8 modes with the largest shares of the heat on this mesh of 1,331 wavevectors, each with its number of equivalent wavevectors, its frequency, speed and lifetime, and their joint share: branch 3 at q = (1/11, 1/11, 1/11), ×8, 15 cm⁻¹, 2.8 km/s, 5.7 ps, 4.0%; branch 3 at q = (2/11, 0, 0), ×6, 15 cm⁻¹, 2.6 km/s, 9.7 ps, 4.0%; branch 3 at q = (3/11, 1/11, 1/11), ×24, 26 cm⁻¹, 2.6 km/s, 3.2 ps, 4.0%; branch 2 at q = (1/11, 1/11, 1/11), ×8, 7 cm⁻¹, 1.4 km/s, 18 ps, 3.3%; branch 1 at q = (1/11, 1/11, 1/11), ×8, 7 cm⁻¹, 1.4 km/s, 18 ps, 3.3%; branch 3 at q = (2/11, 2/11, 0), ×12, 23 cm⁻¹, 2.6 km/s, 4.5 ps, 3.2%; branch 3 at q = (3/11, 3/11, 1/11), ×24, 34 cm⁻¹, 2.4 km/s, 2.3 ps, 2.2%; branch 3 at q = (4/11, 2/11, 0), ×24, 34 cm⁻¹, 2.3 km/s, 2.2 ps, 1.9%. The modes nearest Γ also stand for the longer waves that the mesh misses, so their shares, and those of the lowest frequencies, depend on the mesh. The four-phonon rates are sampled at random, so the lifetime and share of a mode that is scattered mostly that way can be far off.", "It would be 22% higher without four-phonon scattering, the same with one isotope of each element, and 1% lower by relaxation times, which treat every collision as resisting the flow. Tunnelling between modes gives 45% of it, or 0.15 W/(m K), which is left out of the shares of the heat above. Our own correction for the longest sound waves, which phono3py's mesh samples poorly, gives 5% of the conductivity. In grains of 100 nm, whose walls scatter every phonon, it is 0.32 W/(m K), or 97% as much. That includes 0.15 W/(m K) of tunnelling, which was calculated again with the walls' scattering added to the modes' widths. Of the heat in those grains, tunnelling aside, half is carried below 30 cm⁻¹ and nine tenths below 235, and the lowest three branches carry 72%. Tunnelling isn't calculated again for the mean values without four-phonon scattering and with one isotope of each element, but is held at 0.15 W/(m K).", "By the fitted force constants, the lowest optical mode at Γ is 52 cm⁻¹, with 98% of its kinetic energy on Cs; and the lowest mode of the waves that double the cell, at L, is 30 cm⁻¹, moving the atoms mostly across the wavevector, with 46% of its kinetic energy on Cs, 30% on Cl and 23% on Te. Under 40 cm⁻¹ the fit can be off by tens of cm⁻¹, and can hide a weak instability. A mode can be low because its atoms are heavy, so these shares needn't show which atom is held most loosely.", "At 600 K its phonons are strongly damped. Heat then also shifts their frequencies, which is left out, and can change the value by a third or more.", "A separate calculation of its harmonic spectrum, by frozen waves, found no imaginary mode at its own wavevectors."]}, "run_times": {"this_property": ["Drawing of randomly displaced supercells: 1 s on 4 vCPUs (Intel Xeon).", "r²SCAN+rVV10 single point, 40 runs: from 11 s (27 atoms, 4 k-points) to 22 s (45 atoms, 2 k-points) on 4 vCPUs (AMD EPYC), summing to 11 min.", "r²SCAN+rVV10 single point, 20 runs: from 5 s (27 atoms, 9 k-points) to 13 s (45 atoms, 2×2×2 k-mesh) on 16 vCPUs (AMD EPYC), summing to 2.9 min.", "r²SCAN DFPT permittivity and Born charges with their ground state (9 atoms, 4×4×4 k-mesh, further k-points of its own for the field's response): 19 s on 4 vCPUs (AMD EPYC).", "phono3py and FourPhonon, phonon Boltzmann transport with three-phonon scattering and randomly sampled four-phonon processes, after a fit of force constants to given forces (9 atoms, 1,331 three-phonon q-points): 94 s on 16 vCPUs (AMD EPYC).", "Together these used 1.9 vCPU-hours."]}}